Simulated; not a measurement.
{"formula": "BaHfSi2O7", "space_group": "C2", "property": "effective masses", "method": {"name": "r²SCAN without spin–orbit coupling or phonons, as the bare bands' conductivity masses, averaged over each edge's carriers at 300 K", "program": "The DFT code and BoltzTraP2 26.3.1", "known_error": "We have no test on bands as narrow as its holes', whose masses depend strongly on the functional, and whose real carriers often hop as small polarons, while in our tests the electrons' masses of 12 semiconductors were 8% off HSE06's."}, "notes": ["A carrier's mass is the harmonic mean over directions.", "The distance to the next band is the least at one k-point, among the states within 0.1 eV of the edge.", "Coordinates of k are in the reciprocal axes of the conventional cell.", "The remaining notes are on the crystal's structure and ground state.", "The gap in r²SCAN is typically 20 to 30% too narrow, by our tests."], "caution": "Some of these results are doubtful; see the notes after them.", "structure": {"cell": {"a": 7.177, "b": 8.806, "c": 4.706, "beta": 99.01}, "sites": [["Ba", "2a", 0, 0, 0], ["Hf", "2a", 0, 0.5934, 0], ["Si", "4c", 0.2068, 0.27, 0.4304], ["O", "2b", 0, 0.202, 0.5], ["O", "4c", 0.1473, 0.7687, 0.2733], ["O", "4c", 0.1626, 0.4291, 0.2522], ["O", "4c", 0.211, 0.6444, 0.7728]], "relaxed_in": "r²SCAN", "starting_structure": "a calculated one from the Alexandria database"}, "values": {"electron_mass_mₑ": 2.3, "electron_masses_by_direction_mₑ": {"at 17° from [101]": 1.4, "at 7° from [10−1]": 2.6, "along b": 4.8}, "electron_density_of_states_mass_mₑ": 2.5, "effective_density_of_conduction_states_at_300_K_per_cm3": 1e+20, "conduction_bottom_at": "zone-boundary point k = (0, 1, 0)", "distance_to_the_next_conduction_band_eV": 0.18, "hole_mass_mₑ": 3.1, "hole_masses_by_direction_mₑ": {"at 16° from [101]": 1.8, "along b": 3.2, "at 7° from [10−1]": 10}, "hole_density_of_states_mass_mₑ": 6.8, "effective_density_of_valence_states_at_300_K_per_cm3": 4.4e+20, "valence_top_at": "near k = (0.8, 0, −0.35)", "distance_to_the_next_valence_band_eV": 0.02}, "ground_state": {"method": "r²SCAN", "program": "dft", "energy_above_hull_meV_per_atom": 80, "magnetic_order": "none"}, "notes_on_the_results": {"notes": ["HSE06 puts the valence top at zone-boundary point k = (0, 1, 0.5), so the holes' masses may differ from these."]}, "run_times": {"this_property": ["r²SCAN single point with band energies, 2 runs (11 atoms, 75 k-points): 8 s (bands at 1 k-point) and 17 s (bands at 113 k-points) on 4 vCPUs (AMD EPYC).", "r²SCAN single point with band energies, 4 runs (11 atoms, 75 k-points): from 14 s to 23 s (both of those: bands at 320 k-points) on 16 vCPUs (AMD EPYC), summing to 77 s.", "BoltzTraP2, band interpolation and Boltzmann transport (11 atoms, 5 bands, 634 irreducible k-points): 12 s on 4 vCPUs (AMD EPYC).", "Together these used 23 vCPU-minutes."]}}